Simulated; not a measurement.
{"formula": "Y6Fe2Sb", "space_group": "Immm", "property": "magnetic ground state among collinear orders", "method": {"name": "r²SCAN", "program": "dft", "known_error": "On metals of V to Ni other than oxides and halides in our tests, it told rightly whether a magnet has a net moment or is an antiferromagnet in 82 of 96, made strong magnets' net moments 14% too large on average, and gave moments to 13 of 22 that have no magnetic order. Its competing phases and elements may have used any of our builds. Put on one zero, their energies agreed within 0.13 meV per atom in nine of ten, but about one magnetic run in fifty ended in another state."}, "notes": ["The moments are spins alone, and a site's is that within a sphere whose radius is about 0.4 of its atom's shortest bond.", "A label such as Y1 counts that element's sites, in the structure's order.", "The values with spin–orbit coupling rest on a further run, with no atom moved and the spins started along c. All the others leave it out.", "Moments that are too large can reverse the polarisation's sign, as they do in iron.", "r²SCAN puts the magnetic metals Cr, Fe and Co too low in energy beside many of their compounds, so one that has been made can seem unstable, most of all where that element is among its competing phases.", "In our tests r²SCAN made most magnetic metals' net moments too large, a few by over half. A weak moment can be several times too large, and even a large one may not be real."], "caution": "Some of these results are doubtful; see the notes after them.", "values": {"magnetic_order": "ferromagnetic", "kind_of_order_is_decided_in_this_method": true, "net_moment_μB_per_formula_unit": 1.83, "magnetisation_T": 0.09, "site_moments_μB": {"Y1": -0.21, "Y2": -0.16, "Y3": -0.21, "Fe1": 2.4, "Fe2": 2.22}, "spin_polarisation_at_fermi_level_percent": -11, "with_spin_orbit": {"sizes_of_spin_moments_μB": {"Y": 0.19, "Fe": {"from": 2.22, "to": 2.39}}, "net_spin_moment_μB_per_formula_unit": 1.8}, "without_it_on_the_same_k_points": {"sizes_of_spin_moments_μB": {"Y": 0.19, "Fe": {"from": 2.23, "to": 2.4}}, "net_spin_moment_μB_per_formula_unit": 1.8}, "list_of_orders": [{"order": "parallel spins", "energy_meV_per_magnetic_atom": 0}, {"order": "spins opposed in none of the Fe2–Fe2 pairs at 2.19 Å, none of the Fe1–Fe2 pairs at 4.13 Å and half at 6.21 Å", "energy_meV_per_magnetic_atom": 13.9}, {"order": "spins opposed in none of the Fe2–Fe2 pairs at 2.19 Å, none of the Fe1–Fe2 pairs at 4.13 Å and all at 6.21 Å", "energy_meV_per_magnetic_atom": 21}, {"order": "spins opposed in all of the Fe2–Fe2 pairs at 2.19 Å, none of the Fe1–Fe2 pairs at 4.13 Å and half at 6.21 Å", "energy_meV_per_magnetic_atom": 119}]}, "structure": {"cell": {"a": 9.74, "b": 9.651, "c": 10.147}, "sites": [["Y", "8l", 0, 0.1998, 0.1848], ["Y", "8m", 0.2875, 0, 0.2304], ["Y", "8n", 0.3156, 0.2832, 0], ["Fe", "4e", 0.1149, 0, 0], ["Fe", "4i", 0, 0, 0.3919], ["Sb", "2b", 0, 0.5, 0.5], ["Sb", "2d", 0.5, 0, 0.5]], "relaxed_in": "r²SCAN", "starting_structure": "a calculated one from the Alexandria database"}, "ground_state": {"method": "r²SCAN", "program": "dft", "energy_above_hull_meV_per_atom": 100}, "notes_on_the_results": {"notes": ["By their coarse meshes of k-points, the list's energies can be several meV off.", "The polarisation is averaged over about 0.1 eV, and is negative since it favours the minority spin.", "This is the lowest state found from 22 collinear starts. The list's distances and energies, per Fe, are from rougher runs with fewer k-points, on the structure relaxed from parallel spins. With the two compared states relaxed and with the full k-points, the best other state lies 9.9 meV per Fe higher. The list leaves out further states, from +36 up."]}}